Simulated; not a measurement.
{"reaction": "[Bi(C₃H₄N₂)(H₂O)₇]³⁺ + C₃H₄N₂ ⇌ [Bi(C₃H₄N₂)₂(H₂O)₆]³⁺ + H₂O", "what": "Binding of C₃H₄N₂, to give Bi(III) with 2 × pyrazole, at a net charge of +3", "ligand": {"name": "pyrazole", "as_a_neutral_molecule": "C₃H₄N₂", "SMILES_without_its_movable_protons,_and_with_its_donors_numbered": "c1cc[n-:1][n:2]1"}, "about": "An equilibrium in water at 25 °C and infinite dilution, of the sort that decides what wet etches, cleans and polishes dissolve and keep in solution. A complex here has one central atom, and is given in its lowest form found, with whatever number of bound waters that has. Ions and ligands are crossed to fill series, so many of these species would really precipitate, polymerise or react further, or form too slowly to be seen, and none of that is considered.", "series": ["Binding of C₃H₄N₂, to give M(III) with 2 × pyrazole, at a net charge of +3", "Binding of L, with a charge of 0, to give Bi(III) with 2 × L, at a net charge of +3", "Binding of C₃H₄N₂, to give Bi(III) with n × pyrazole, at a net charge of +3"], "method": {"solvent": "There are two models of the water, both inside a continuum. The fuller one gives each solute 12 explicit outer waters, beyond any that are bound to its centre. The other has no outer waters. The continuum has no hydrogen bonds, and hydrates small or highly charged ions too weakly, so without outer waters a reaction that neutralises charge is often too favourable by many powers of ten.", "structures": "The learned potential OrbMol-v2, with a cheap continuum and corrections from DFT, searched the number of bound waters, the donors, the protons' places, the shape and the conformation. The lowest forms were then relaxed in B3LYP-D4 by PySCF, in C-PCM water with SMD's radii, with def2-SVP on H to F, def2-TZVP on heavier atoms (less the main groups' f functions), and diffuse functions on N, chalcogens and halogens. They were ranked by their free energy in ωB97M-V, the main method, less 8 kJ/mol for each bound water, which is our estimate of its gain from outer waters. The lowest was given outer waters, as were any close second and any likely form with one or two more bound waters, which may last only among outer ones. The lowest of those was then taken, by that method and the potential's vibrations, or by DFT's own where those were in doubt. It's used in every method. The model with no outer waters uses the form from which that cluster was begun, which needn't be its own lowest. Except under its clusters, a species is described below as it is with no outer waters.", "outer_waters": "The learned potential searched about 250 arrangements of the outer waters on that form, and B3LYP-D4 relaxed the whole of the likeliest cluster in which the solute keeps its protons and ligands. Its vibrations are from one-sided differences of DFT's forces, less the potential's estimate of their anharmonic error. A solute X has the chemical potential of X(H₂O)₁₂, less that of (H₂O)₁₂ at a twelfth of the liquid's concentration. One minimum so stands for the liquid's many arrangements. Bound waters may come off as it relaxes, which leaves more than 12 outer ones, and those further ones are subtracted at water's own chemical potential. The solute's conformation isn't searched again among the waters, so it may keep an inner hydrogen bond that they would really open. A free ligand, or an ion with only water's ligands, usually has the mean of two or three independent searches. Any CCSD(T) value with outer waters is ωB97M-V's, plus what CCSD(T) changes in the reaction without them, in which each proton is for this counted as H₃O⁺ less H₂O. There is none if a species has another form among the waters.", "free_energies": "All methods share the terms for nuclear motion: a rigid rotor with B3LYP-D4's unscaled harmonic vibrations, from differences of its forces, with Grimme's free-rotor entropy for modes under about 100 cm⁻¹. Small imaginary wavenumbers, which waters' nearly free turns often give, count as real. The terms include the spin's multiplicity and the symmetry number, which for a complex and its clusters is that of its donors on the nearest ideal polyhedron, halved if it's chiral and its ligand isn't. A linear complex has the whole molecule's, if that is larger. Other forms, conformers and orbital degeneracy aren't counted. Solutes are at 1 mol/L, and water is the pure liquid.", "energies": "Final energies are single points by PySCF, in the def2-TZVPD basis with density fitting, in SMD's continuum of water at 25 °C, with SMD18's radii for Br and I and at least 2 Å for each metal. Elements past Kr have def2's scalar-relativistic core potentials, and there is no other relativity, no spin–orbit coupling and no counterpoise correction. The second continuum is C-PCM, with 1.2 times the van der Waals radii (1.32 Å for H, and at least 2.4 Å for metals) and no surface tensions. The values in a vacuum are on the same structures. There most ions with two or more negative charges don't bind their last electrons, which only the basis holds in.", "water": "With outer waters, a water molecule's chemical potential is the step from (H₂O)₁₂ to (H₂O)₁₃, by the means of about 16 searches of each. Without them, it's that of one molecule in the continuum, at 55.34 mol/L.", "properties": "Charges, spins and Wiberg's bond orders are of ωB97M-V's orbitals in SMD, in intrinsic atomic orbitals that are built on the free atoms' Hartree–Fock orbitals. The frontier levels are that calculation's too, where the lowest empty one is often a diffuse state, and the dipole is about the centre of mass.", "tests": "Of 464 species that were searched again with twice the starts, 13 came out over 14 kJ/mol lower with outer waters, which is 2.5 powers of ten in a constant, and 13 as much higher. The largest fall was 25 kJ/mol. Of 925 searches of outer waters on ions that had several, 1 ended over 25 kJ/mol above their middle one, or the lower of two. Such a stray is left out, but wouldn't be noticed in a complex with a ligand, which nearly always has only one. In 189 reactions with no outer waters, ωB97M-V/def2-QZVPPD was 2.9 kJ/mol from the main method on average (4.2% of their free energies' mean size). In 189 reactions with no outer waters, ωB97M-V by Psi4 was 0.9 kJ/mol from the main method on average (1.3% of their free energies' mean size).", "runs": "The runs below include those on rival forms, whose warnings needn't apply to the forms that are used."}, "results": [{"model": "with 12 outer waters", "equation": "[Bi(C₃H₄N₂)(H₂O)₇]³⁺ + C₃H₄N₂ ⇌ [Bi(C₃H₄N₂)₂(H₂O)₆]³⁺ + H₂O", "known_error": "Against 553 binding constants that were measured, or follow from measured constants, ωB97M-V's values with 12 outer waters were 2.5 powers of ten off on average (50% of their mean size), with a mean error of +1.8. The other methods' average misses were: PBE0-D3(BJ) 3.3, r²SCAN-D4 2.9, CCSD(T) 2.5 (on 131). Between like-charged cases that differ only in the ion or the ligand, the 2741 changes were off by 67% of their measured mean size, and 92% of the 1754 of a power of ten or more had the right sign. Within one oxidation state, the 2708 changes were off by 67% of their measured mean size, and 92% of the 1736 of a power of ten or more had the right sign. The check of ωB97M-V, whose marks were 2 powers of ten, 50% and 85%, was missed. For the 270 with a ligand that we class, like this one, as binding by one donor, the mean error was +0.3, with a standard deviation of 1.9. For the 3 with this ion, the mean error was +3.4. Too few have this case's charges or this ligand to give an error for those.", "scatter": "Independent searches of one solute's outer waters scatter by about 6 kJ/mol, which here is a standard deviation of about 1.5 in the value.", "log₁₀ K of binding": {"ωB97M-V": 1.5, "PBE0-D3(BJ)": 1.5, "r²SCAN-D4": 1.1}, "agreement": "The 3 methods agree in sign, and span 0.4, or 27% of ωB97M-V's value. They share the structures and the model of the water, whose errors aren't in that spread."}, {"model": "with no outer waters", "equation": "[Bi(C₃H₄N₂)(H₂O)₇]³⁺ + C₃H₄N₂ ⇌ [Bi(C₃H₄N₂)₂(H₂O)₆]³⁺ + H₂O", "known_error": "Against 553 binding constants that were measured, or follow from measured constants, ωB97M-V's values with no outer waters were 9.3 powers of ten off on average (185% of their mean size), with a mean error of +9.3. The other methods' average misses were: PBE0-D3(BJ) 10.0, r²SCAN-D4 10.1, LC-ωPBE-D3(BJ) 10.4, CCSD(T) 9.1 (on 188). Between like-charged cases that differ only in the ion or the ligand, the 2741 changes were off by 121% of their measured mean size, and 93% of the 1754 of a power of ten or more had the right sign. Within one oxidation state, the 2708 changes were off by 120% of their measured mean size, and 93% of the 1736 of a power of ten or more had the right sign. The check of ωB97M-V, whose marks were 2 powers of ten, 50% and 85%, was missed. For the 270 with a ligand that we class, like this one, as binding by one donor, the mean error was +6.9, with a standard deviation of 5.1. For the 3 with this ion, the mean error was +9.9. Too few have this case's charges or this ligand to give an error for those.", "log₁₀ K of binding": {"ωB97M-V": -1.1, "PBE0-D3(BJ)": -0.8, "r²SCAN-D4": -1.6, "LC-ωPBE-D3(BJ)": -0.3}, "agreement": "The 4 methods agree in sign, and span 1.3, or 118% of ωB97M-V's value. They share the structures and the model of the water, whose errors aren't in that spread.", "in_another_continuum": {"ωB97M-V in C-PCM": 1.6}}], "free_energy's_parts_kJ_per_mol": {"ωB97M-V energy in a vacuum": -135.9, "ωB97M-V SMD solvation": 111.3, "B3LYP-D4 nuclear motion, with spin and symmetry": 31.0, "total with no outer waters": 6.3, "ωB97M-V change to the model with outer waters": -15.2, "total with 12 outer waters": -8.8}, "species": [{"species": "[Bi(C₃H₄N₂)(H₂O)₇]³⁺", "spin": "singlet", "coordination_number": 8, "shape": "dodecahedral", "bonds_to_the_centre": [{"donor": "ring N of C₃H₄N₂", "B3LYP-D4_lengths_Å": [2.428], "ωB97M-V_bond_orders": [0.39]}, {"donor": "H₂O", "B3LYP-D4_lengths_Å": [2.49, 2.514, 2.522, 2.541, 2.543, 2.616, 2.623], "ωB97M-V_bond_orders": [0.26, 0.24, 0.23, 0.22, 0.22, 0.18, 0.17]}], "ωB97M-V_charges_e": {"Bi": 1.81, "C₃H₄N₂": 0.24, "H₂O, on average": 0.14}, "the_ligands'_movable_protons_are_on": {"ring N": 1}, "most_positive_proton": {"on": "O", "ωB97M-V_charge_e": 0.437, "B3LYP-D4_bond_length_Å": 0.972}, "ωB97M-V_levels_eV": {"highest filled": -10.081, "lowest empty": 0.332}, "ωB97M-V_dipole_D": 8.19, "ωB97M-V_SMD_solvation_energy_kJ_per_mol": -1733.5, "B3LYP-D4_zero_point_energy_kJ_per_mol": 635.5, "symmetry_number": 1, "searched": {"relaxations by the learned potential": 528, "constitutions ranked by DFT": 37, "forms that DFT began to relax": 12}, "other_forms": [{"form": "[Bi(C₃H₄N₂)(H₂O)₈]³⁺", "spin": "singlet", "shape": "capped square antiprismatic", "donors": {"ring N of C₃H₄N₂": 1, "H₂O": 8}, "the_ligands'_movable_protons_are_on": {"ring N": 1}, "free_energy_above_it_with_no_outer_waters_kJ_per_mol": {"ωB97M-V": 9.8, "PBE0-D3(BJ)": 15.0, "r²SCAN-D4": 9.4, "LC-ωPBE-D3(BJ)": 16.0}}, {"form": "[Bi(C₃H₄N₂)(H₂O)₆]³⁺", "spin": "singlet", "shape": "pentagonal bipyramidal", "donors": {"ring N of C₃H₄N₂": 1, "H₂O": 6}, "the_ligands'_movable_protons_are_on": {"ring N": 1}, "free_energy_above_it_with_no_outer_waters_kJ_per_mol": {"ωB97M-V": 11.0, "PBE0-D3(BJ)": 10.1, "r²SCAN-D4": 14.3, "LC-ωPBE-D3(BJ)": 7.3}}], "forms_compared_with_outer_waters": {"about": "Each is from its own search, and as DFT left it. Their free energies are by ωB97M-V and the learned potential's vibrations, and are unsure by about 10 kJ/mol. ", "forms": [{"form": "[Bi(C₃H₄N₂)(H₂O)₇]³⁺", "spin": "singlet", "shape": "square antiprismatic", "donors": {"ring N of C₃H₄N₂": 1, "H₂O": 7}, "the_ligands'_movable_protons_are_on": {"ring N": 1}, "free_energy_kJ_per_mol": 0}, {"form": "[Bi(C₃H₄N₂)(H₂O)₈]³⁺", "spin": "singlet", "shape": "tricapped trigonal prismatic", "donors": {"ring N of C₃H₄N₂": 1, "H₂O": 8}, "the_ligands'_movable_protons_are_on": {"ring N": 1}, "free_energy_kJ_per_mol": 27}]}, "its_clusters_with_outer_waters": [{"hydrogen_bonds_given_to_the_outer_waters": 14, "hydrogen_bonds_taken_from_them": 4, "ωB97M-V_charge_on_them_e": 0.73, "B3LYP-D4_bonds_to_the_centre_Å": {"ring N of C₃H₄N₂": [2.47], "H₂O": [2.447, 2.471, 2.54, 2.546, 2.606, 2.62, 2.672]}, "ωB97M-V_chemical_potential_less_that_with_no_outer_waters_kJ_per_mol": -36.3}]}, {"species": "C₃H₄N₂", "spin": "singlet", "the_ligands'_movable_protons_are_on": {"ring N": 1}, "most_positive_proton": {"on": "N", "ωB97M-V_charge_e": 0.366, "B3LYP-D4_bond_length_Å": 1.018}, "ωB97M-V_most_negative_donor's_charge_e": -0.34, "ωB97M-V_levels_eV": {"highest filled": -9.419, "lowest empty": 1.356}, "ωB97M-V_dipole_D": 3.29, "ωB97M-V_SMD_solvation_energy_kJ_per_mol": -28.4, "B3LYP-D4_zero_point_energy_kJ_per_mol": 186.8, "symmetry_number": 1, "searched": {"relaxations by the learned potential": 132, "constitutions ranked by DFT": 1, "forms that DFT began to relax": 1}, "its_clusters_with_outer_waters": [{"hydrogen_bonds_given_to_the_outer_waters": 1, "hydrogen_bonds_taken_from_them": 2, "ωB97M-V_charge_on_them_e": -0.06, "ωB97M-V_chemical_potential_less_that_with_no_outer_waters_kJ_per_mol": 16.0}, {"hydrogen_bonds_given_to_the_outer_waters": 1, "hydrogen_bonds_taken_from_them": 2, "ωB97M-V_charge_on_them_e": -0.07, "ωB97M-V_chemical_potential_less_that_with_no_outer_waters_kJ_per_mol": 16.1}, {"hydrogen_bonds_given_to_the_outer_waters": 1, "hydrogen_bonds_taken_from_them": 2, "ωB97M-V_charge_on_them_e": -0.06, "ωB97M-V_chemical_potential_less_that_with_no_outer_waters_kJ_per_mol": 13.5}]}, {"species": "[Bi(C₃H₄N₂)₂(H₂O)₆]³⁺", "spin": "singlet", "coordination_number": 8, "shape": "distorted dodecahedral", "bonds_to_the_centre": [{"donor": "ring N of C₃H₄N₂", "B3LYP-D4_lengths_Å": [2.394, 2.4], "ωB97M-V_bond_orders": [0.43, 0.42]}, {"donor": "H₂O", "B3LYP-D4_lengths_Å": [2.499, 2.57, 2.616, 2.665, 2.677, 2.687], "ωB97M-V_bond_orders": [0.25, 0.2, 0.18, 0.16, 0.15, 0.15]}], "ωB97M-V_charges_e": {"Bi": 1.75, "C₃H₄N₂, on average": 0.25, "H₂O, on average": 0.12}, "the_ligands'_movable_protons_are_on": {"ring N": 2}, "most_positive_proton": {"on": "O", "ωB97M-V_charge_e": 0.435, "B3LYP-D4_bond_length_Å": 0.972}, "ωB97M-V_levels_eV": {"highest filled": -10.084, "lowest empty": 0.282}, "ωB97M-V_dipole_D": 13.6, "ωB97M-V_SMD_solvation_energy_kJ_per_mol": -1619.8, "B3LYP-D4_zero_point_energy_kJ_per_mol": 767.1, "symmetry_number": 1.0, "searched": {"relaxations by the learned potential": 220, "constitutions ranked by DFT": 18, "forms that DFT began to relax": 9}, "other_forms": [{"form": "[Bi(C₃H₄N₂)₂(H₂O)₅]³⁺", "spin": "singlet", "shape": "pentagonal bipyramidal", "donors": {"ring N of C₃H₄N₂": 2, "H₂O": 5}, "the_ligands'_movable_protons_are_on": {"ring N": 2}, "free_energy_above_it_with_no_outer_waters_kJ_per_mol": {"ωB97M-V": -7.3, "PBE0-D3(BJ)": -8.6, "r²SCAN-D4": -4.5, "LC-ωPBE-D3(BJ)": -11.9}}, {"form": "[Bi(C₃H₄N₂)₂(H₂O)₄]³⁺", "spin": "singlet", "shape": "octahedral", "donors": {"ring N of C₃H₄N₂": 2, "H₂O": 4}, "the_ligands'_movable_protons_are_on": {"ring N": 2}, "free_energy_above_it_with_no_outer_waters_kJ_per_mol": {"ωB97M-V": 0.8, "PBE0-D3(BJ)": -3.7, "r²SCAN-D4": 6.0, "LC-ωPBE-D3(BJ)": -8.0}}], "B3LYP-D4_harmonic_wavenumbers_cm⁻¹": "33 36 43 48 53 58 61 79 92 93 101 111 118 132 143 146 150 160 163 173 179 185 189 194 199 202 211 217 225 235 261 275 337 352 365 369 389 411 444 458 473 488 565 584 613 614 636 646 653 726 733 786 787 900 902 921 922 941 941 954 959 1055 1059 1066 1081 1143 1149 1203 1207 1296 1303 1395 1397 1441 1443 1527 1528 1554 1557 1559 1567 1571 1576 1592 1616 3264 3267 3272 3277 3282 3286 3473 3494 3681 3734 3739 3747 3749 3750 3783 3818 3820 3826 3831 3833", "B3LYP-D4_atoms_Å": "Bi 0.000 0.000 0.000; C -4.324 -0.372 1.259; C -3.842 -0.122 2.542; C -2.456 0.026 2.386; N -2.125 -0.124 1.094; N -3.268 -0.365 0.428; H -5.329 -0.553 0.884; H -4.416 -0.056 3.462; H -1.693 0.228 3.134; C -1.222 3.628 -2.399; C -2.080 3.900 -1.335; C -1.864 2.859 -0.418; N -0.937 2.019 -0.899; N -0.559 2.498 -2.097; H -1.039 4.152 -3.335; H -2.767 4.736 -1.239; H -2.323 2.676 0.550; O -0.383 -2.633 0.151; O 1.071 0.204 -2.445; O 1.013 -1.101 2.146; O -1.664 -0.760 -1.805; O 0.182 1.700 1.823; O 2.231 1.498 -0.005; H 0.792 -0.500 -3.053; H 0.062 -3.106 -0.572; H 2.369 1.963 -0.847; H -1.500 -1.683 -2.059; H 0.980 -2.058 1.979; H 1.025 2.133 1.592; H -1.318 -2.887 0.078; H -3.226 -0.530 -0.581; H 0.138 1.979 -2.640; H -1.651 -0.253 -2.634; H 1.952 -0.892 2.281; H 3.033 0.966 0.127; H 0.343 1.276 2.683; H 2.042 0.176 -2.438", "forms_compared_with_outer_waters": {"about": "Each is from its own search, and as DFT left it. Their free energies are by ωB97M-V and the learned potential's vibrations, and are unsure by about 10 kJ/mol. ", "forms": [{"form": "[Bi(C₃H₄N₂)₂(H₂O)₆]³⁺", "spin": "singlet", "shape": "square antiprismatic", "donors": {"ring N of C₃H₄N₂": 2, "H₂O": 6}, "the_ligands'_movable_protons_are_on": {"ring N": 2}, "free_energy_kJ_per_mol": 0}, {"form": "[Bi(C₃H₄N₂)₂(H₂O)₅]³⁺", "spin": "singlet", "shape": "pentagonal bipyramidal", "donors": {"ring N of C₃H₄N₂": 2, "H₂O": 5}, "the_ligands'_movable_protons_are_on": {"ring N": 2}, "free_energy_kJ_per_mol": 27}]}, "its_clusters_with_outer_waters": [{"hydrogen_bonds_given_to_the_outer_waters": 12, "hydrogen_bonds_taken_from_them": 3, "ωB97M-V_charge_on_them_e": 0.66, "B3LYP-D4_bonds_to_the_centre_Å": {"ring N of C₃H₄N₂": [2.5, 2.501], "H₂O": [2.464, 2.519, 2.533, 2.6, 2.633, 2.67]}, "ωB97M-V_chemical_potential_less_that_with_no_outer_waters_kJ_per_mol": -45.3}], "the_first_cluster's_B3LYP-D4_atoms_Å": "Bi 0.000 0.000 0.000; C -4.243 -0.069 1.749; C -3.698 0.476 2.908; C -2.343 0.693 2.602; N -2.086 0.305 1.347; N -3.245 -0.156 0.850; H -5.252 -0.390 1.500; H -4.211 0.692 3.842; H -1.556 1.099 3.230; C -0.764 4.090 -1.980; C -2.057 3.990 -1.469; C -2.061 2.791 -0.734; N -0.855 2.211 -0.795; N -0.088 3.008 -1.554; H -0.286 4.843 -2.602; H -2.878 4.688 -1.607; H -2.870 2.329 -0.175; O -0.732 -2.337 0.589; O 1.069 -1.207 -2.040; O 1.911 -1.367 1.188; O -1.870 -0.499 -1.526; O 0.789 1.368 1.980; O 2.045 1.436 -0.939; H 0.865 -0.628 -2.828; H -1.377 -2.722 -0.040; H 2.679 0.805 -1.348; H -1.934 -1.453 -1.778; H 1.980 -2.283 0.813; H 0.251 2.187 2.156; H -1.107 -2.414 1.505; H -3.260 -0.465 -0.126; H 0.892 2.736 -1.693; H -1.955 0.058 -2.345; H 2.822 -0.989 1.138; H 2.544 1.843 -0.194; H 0.719 0.770 2.762; H 2.045 -1.136 -1.923; O 3.306 2.179 1.387; H 3.579 3.040 1.736; H 2.431 1.966 1.794; O -2.066 1.054 -3.709; H -2.319 1.971 -3.516; H -2.674 0.744 -4.428; O 0.743 -0.853 3.580; H 1.311 -0.978 4.355; H 1.264 -1.179 2.803; O 4.410 -0.262 0.948; H 4.206 0.672 1.193; H 5.147 -0.547 1.508; O 3.728 -0.641 -1.666; H 4.438 -0.601 -2.324; H 4.155 -0.594 -0.778; O 0.601 -3.851 -2.159; H 0.793 -2.881 -2.252; H 0.953 -4.272 -2.958; O -3.710 0.174 -5.689; H -4.449 -0.362 -5.357; H -3.254 -0.405 -6.321; O 2.217 -3.860 0.126; H 1.937 -4.557 0.738; H 1.642 -3.969 -0.667; O -1.460 -2.473 3.195; H -0.723 -1.876 3.467; H -2.270 -1.976 3.391; O -1.992 -3.183 -1.712; H -1.150 -3.607 -2.010; H -2.720 -3.750 -2.006; O -0.586 3.653 2.339; H -1.151 3.802 1.563; H 0.011 4.418 2.355; O 0.560 0.421 -4.105; H -0.370 0.739 -4.002; H 1.111 1.214 -4.019"}], "run_times": ["a search by a learned potential (OrbMol-v2, with a cheap continuum), with single points by B3LYP-D4 in C-PCM water in PySCF, 3 runs (3 to 34 atoms): 18 to 881 s each on 8 vCPUs (AMD EPYC).", "relaxation of the likeliest forms by B3LYP-D4 in C-PCM water, in PySCF, 4 runs (34 to 40 atoms): 347 to 1,864 s each on 16 vCPUs (Intel Xeon).", "a search by a learned potential (OrbMol-v2, with a cheap continuum), with single points and forces by B3LYP-D4 in C-PCM water in PySCF, 2 runs (34 atoms): 1,028 to 1,507 s each on 8 vCPUs (AMD EPYC).", "relaxation of the likeliest forms by B3LYP-D4 in C-PCM water, in PySCF, 2 runs (3 to 9 atoms): 17 to 26 s each on 4 vCPUs (AMD EPYC).", "vibrations by B3LYP-D4 in C-PCM water, in PySCF, 2 runs (3 to 9 atoms): 5 to 80 s each on 4 vCPUs (AMD EPYC, Intel Xeon).", "def2-TZVPD single points in PySCF, in four functionals in SMD water, and in ωB97M-V also in C-PCM and a vacuum, 3 runs (3 to 25 atoms): 11 to 887 s each on 4 vCPUs (AMD EPYC, Intel Xeon).", "def2-TZVPD single points in PySCF, in four functionals in SMD water, and in ωB97M-V also in C-PCM and a vacuum, 9 runs (28 to 37 atoms): 651 to 2,207 s each on 8 vCPUs (AMD EPYC, Intel Xeon).", "vibrations by B3LYP-D4 in C-PCM water, in PySCF, 4 runs (34 to 37 atoms): 1,126 to 1,541 s each on 32 vCPUs (AMD EPYC, Intel Xeon).", "vibrations by B3LYP-D4 in C-PCM water, in PySCF, 3 runs (28 to 31 atoms): 1,067 to 1,682 s each on 16 vCPUs (AMD EPYC, Intel Xeon).", "a search of outer waters by a learned potential (OrbMol-v2, with a cheap continuum), 7 runs (45 to 73 atoms): 779 to 2,125 s each on 32 vCPUs (AMD EPYC).", "relaxation with outer waters by B3LYP-D4 in C-PCM water, in PySCF, 4 runs (67 to 73 atoms): 1,131 to 2,005 s each on 32 vCPUs (AMD EPYC, Intel Xeon).", "def2-TZVPD single points in PySCF, in three functionals in SMD water, 2 runs (67 to 70 atoms): 1,258 to 1,993 s each on 32 vCPUs (AMD EPYC, Intel Xeon).", "vibrations with outer waters by B3LYP-D4 in C-PCM water, in PySCF, 12 runs (45 to 73 atoms): 1,292 to 4,894 s each on 32 vCPUs (AMD EPYC, Intel Xeon).", "relaxation with outer waters by B3LYP-D4 in C-PCM water, in PySCF, 3 runs (45 atoms): 387 to 581 s each on 16 vCPUs (AMD EPYC).", "def2-TZVPD single points in PySCF, in three functionals in SMD water, 3 runs (45 atoms): 629 to 768 s each on 16 vCPUs (AMD EPYC).", "a search by a learned potential (OrbMol-v2, with a cheap continuum), with single points and forces by B3LYP-D4 in C-PCM water in PySCF (40 atoms): 1,307 s on 16 vCPUs (Intel Xeon).", "def2-TZVPD single points in PySCF, in four functionals in SMD water, and in ωB97M-V also in C-PCM and a vacuum (40 atoms): 995 s on 16 vCPUs (AMD EPYC).", "def2-TZVPD single points in PySCF, in three functionals in SMD water, 2 runs (70 to 73 atoms): 1,256 to 1,296 s each on 60 vCPUs (AMD EPYC, Intel Xeon)."]}